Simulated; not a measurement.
{"formula": "NbFeNiRu", "space_group": "Pmmm", "property": "magnetocrystalline anisotropy and orbital moments", "method": {"name": "r²SCAN with spin–orbit coupling, in the projected form, by second variation, summed by tetrahedra", "program": "dft", "known_error": "On 20 ferromagnetic metals in our tests, given their measured structures and orders, it had the measured easy direction for 16 and the anisotropy constant within a factor of two for 10, but another order can reverse its sign. r²SCAN has no unique form for spins that can tilt. On 60 random magnets with small cells, in the DFT code but with smearing, older PAW data and coarser k-meshes, the spin–orbit part in its multicollinear form, which we trust less, differed from the projected form's by a median of 21%, and had the other sign for 6. In the projected form, second variation came within 10% of self-consistent runs for 56 of the 58 of those that had both."}, "notes": ["The anisotropy field is 2K/M, the magnetic hardness is √(K/μ₀M²), and the bound on the energy product is for a coercivity as large as that field.", "The anisotropy is for 0 K, and includes the dipolar energy. We haven't tested the orbital moments against measurements.", "The remaining notes are on the crystal's structure and ground state.", "r²SCAN puts the magnetic metals Cr, Fe and Co too low in energy beside many of their compounds, so one that has been made can seem unstable, most of all where that element is among its competing phases.", "r²SCAN can give a metal moments that are too large, or that the real one lacks, and can choose the wrong order."], "values": {"anisotropy_constant_MJ_per_m3": 0.22, "anisotropy_energy_meV_per_magnetic_atom": 0.073, "easy_axis": "b", "hard_axis": "c", "direction_is_clear_of_the_k_point_error": true, "anisotropy_field_T": 0.95, "magnetic_hardness_parameter": 0.9, "bound_on_the_energy_product_kJ_per_m3": 67, "spin_magnetisation_T": 0.58, "orbital_moments_μB": {"spins along b": {"Nb": -0.005, "Fe": 0.061, "Ni": 0.006, "Ru": 0.014}, "spins along a": {"Nb": -0.01, "Fe": 0.061, "Ni": 0.007, "Ru": 0.014}}}, "structure": {"cell": {"a": 3.628, "b": 3.763, "c": 3.912}, "sites": [["Nb", "1a", 0, 0, 0], ["Fe", "1g", 0, 0.5, 0.5], ["Ni", "1d", 0.5, 0, 0.5], ["Ru", "1f", 0.5, 0.5, 0]], "relaxed_in": "r²SCAN", "starting_structure": "a calculated one from the Alexandria database"}, "ground_state": {"method": "r²SCAN", "program": "dft", "energy_above_hull_meV_per_atom": 70, "magnetic_order": "ferromagnetic"}, "notes_on_the_results": {"notes": ["Spin–orbit coupling is added to the collinear state by second variation. In r²SCAN the spin moments within atomic spheres are Nb −0.33, Fe 2.72, Ni 0.20, Ru 0.33 μB. The magnetic atoms are taken to be those of Fe.", "The easiest direction is b. Spins along a cost 0.073 meV per magnetic atom more, and along c, the hardest, 0.285. The barrier between the first two is K = 0.218 MJ/m³, to within about 0.025 from the k-points and how they are summed.", "In meV per magnetic atom, the energy along a less that along b is made of +0.114 from spin–orbit coupling in second variation with smearing, −0.012 from removing the smearing and −0.029 from the dipolar fields between the atoms (without a sample's shape). Half the change in each element's spin–orbit energy is Nb +0.019, Fe −0.104, Ni +0.030, Ru +0.165. That splits what two elements cause together equally between them, and would add up to the first part if second order were exact.", "Orbital moments are means over a site's atoms, projected on orthogonalised (Löwdin) atomic orbitals, in second variation, and positive where parallel to the atom's spin.", "The dipolar part is summed over the spin density of the run without spin–orbit coupling. It leaves out each atom's field on itself, taking an atom to be all the points that lie nearest to it. With touching spheres as the atoms, it would be −0.031 meV per magnetic atom, in place of −0.029.", "In its projected form, r²SCAN sees the spin density only along the direction that is being tested, so a tilt of the spins away from that direction has no exchange field.", "The finest k-mesh has 5,488 points. The directions' energies are summed on it by tetrahedra, which have no smearing but converge more slowly with the k-mesh. The density, the spin and orbital moments and the elements' shares have a Gaussian smearing of 0.1 eV. The PAW data and the cutoff, of 561 eV, are the defaults of the DFT code."]}, "run_times": {"this_property": ["r²SCAN single point (4 atoms, 686 k-points, spin-polarised): 17 s on 4 vCPUs (Intel Xeon).", "NumPy and SciPy, dipolar sum over the spin density: 1 s on 4 vCPUs (Intel Xeon).", "r²SCAN single point with force-theorem magnetic anisotropy, continued from the converged state (4 atoms, 686 k-points, 5,488-point k-mesh for the non-self-consistent bands, spin-polarised): 2.0 min on 4 vCPUs (Intel Xeon).", "Together these used 9.2 vCPU-minutes."]}}